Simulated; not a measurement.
{"formula": "C12H28N6NiS2", "space_group": "P-1", "property": "electric field gradients and quadrupole couplings", "method": {"name": "r²SCAN+rVV10", "program": "our DFT code", "known_error": "In our tests on 74 crystals, none a known magnet or with a U, 83 quadrupole couplings lay typically 10% from the measured ones, but small ones can be far off, and in four salts with nearly degenerate d orbitals Fe's Mössbauer splittings were mostly 1.6 to 3 times too large."}, "notes": ["The gradients are for atoms at rest. Vzz is the tensor's principal value of largest size. A coupling is the size of eQVzz/h, for the isotope's tabulated quadrupole moment Q (Stone, IAEA, INDC(NDS)-0833, 2021). A site's number counts its element's sites in the structure's order.", "The gradient at Ni is less sure than the known error says. In our repeats of gradients over 0.3 × 10²¹ V/m² that passed our other checks, our DFT code's and VASP's sizes differed by over a quarter at 17 of 48 sites of Ni and 12 of 44 of Ir, against 4% of all others.", "The gradients are those of the magnetic state, whose order, uneven filling of the orbitals or slight distortion can give a site a gradient or an asymmetry that the structure's symmetry forbids. Where it makes a site's atoms differ, the largest is given. An NQR line leaves out the hyperfine field of that order, which would split it.", "Our tests had no ²H, and no ¹⁴N in a molecule. Where water or a CH₃, NH₃ or NH₄ group turns, a measured coupling is an average, and can be far smaller.", "The remaining notes are on the crystal's structure and ground state.", "Without a U, the gap in r²SCAN+rVV10 of a compound with moments on an open d shell can be several times too narrow.", "r²SCAN+rVV10 can choose the wrong magnetic order, or give one to a crystal that really has none."], "caution": "Some of these results are doubtful; see the notes after them.", "values": {"sites": {"N1": {"Vzz_1e21_V_per_m2": -6.45, "asymmetry": 0.28, "Vzz_axis": "at 65° to the line to its nearest atom, an H", "isotope": "14N", "quadrupole_coupling_size_MHz": 3.19, "highest_NQR_line_MHz": 2.61}, "N2": {"Vzz_1e21_V_per_m2": -8.2, "asymmetry": 0.02, "Vzz_axis": "at 69° to its shortest bond (to C)", "isotope": "14N", "quadrupole_coupling_size_MHz": 4.05, "highest_NQR_line_MHz": 3.06}, "N3": {"Vzz_1e21_V_per_m2": -3.09, "asymmetry": 0.12, "Vzz_axis": "towards a neighbouring C", "isotope": "14N", "quadrupole_coupling_size_MHz": 1.53, "highest_NQR_line_MHz": 1.19}, "H1": {"Vzz_1e21_V_per_m2": 2.74, "asymmetry": 0.06, "isotope": "2H", "quadrupole_coupling_size_MHz": 0.189, "highest_NQR_line_MHz": 0.145}, "H2": {"Vzz_1e21_V_per_m2": 2.67, "asymmetry": 0.07, "isotope": "2H", "quadrupole_coupling_size_MHz": 0.184, "highest_NQR_line_MHz": 0.141}, "H3": {"Vzz_1e21_V_per_m2": 2.77, "asymmetry": 0.03, "isotope": "2H", "quadrupole_coupling_size_MHz": 0.191, "highest_NQR_line_MHz": 0.145}, "H4": {"Vzz_1e21_V_per_m2": 2.68, "asymmetry": 0.07, "isotope": "2H", "quadrupole_coupling_size_MHz": 0.185, "highest_NQR_line_MHz": 0.142}, "H5": {"Vzz_1e21_V_per_m2": 3.38, "asymmetry": 0.11, "isotope": "2H", "quadrupole_coupling_size_MHz": 0.234, "highest_NQR_line_MHz": 0.182}, "H6": {"Vzz_1e21_V_per_m2": 3.42, "asymmetry": 0.09, "isotope": "2H", "quadrupole_coupling_size_MHz": 0.236, "highest_NQR_line_MHz": 0.182}, "H7": {"Vzz_1e21_V_per_m2": 2.52, "asymmetry": 0.07, "isotope": "2H", "quadrupole_coupling_size_MHz": 0.174, "highest_NQR_line_MHz": 0.134}, "H8": {"Vzz_1e21_V_per_m2": 2.68, "asymmetry": 0.05, "isotope": "2H", "quadrupole_coupling_size_MHz": 0.185, "highest_NQR_line_MHz": 0.141}, "H9": {"Vzz_1e21_V_per_m2": 2.58, "asymmetry": 0.08, "isotope": "2H", "quadrupole_coupling_size_MHz": 0.178, "highest_NQR_line_MHz": 0.137}, "H10": {"Vzz_1e21_V_per_m2": 2.7, "asymmetry": 0.06, "isotope": "2H", "quadrupole_coupling_size_MHz": 0.187, "highest_NQR_line_MHz": 0.143}, "H11": {"Vzz_1e21_V_per_m2": 2.74, "asymmetry": 0.02, "isotope": "2H", "quadrupole_coupling_size_MHz": 0.19, "highest_NQR_line_MHz": 0.143}, "H12": {"Vzz_1e21_V_per_m2": 2.76, "asymmetry": 0.07, "isotope": "2H", "quadrupole_coupling_size_MHz": 0.191, "highest_NQR_line_MHz": 0.147}, "H13": {"Vzz_1e21_V_per_m2": 2.75, "asymmetry": 0.08, "isotope": "2H", "quadrupole_coupling_size_MHz": 0.19, "highest_NQR_line_MHz": 0.146}, "H14": {"Vzz_1e21_V_per_m2": 2.65, "asymmetry": 0.07, "isotope": "2H", "quadrupole_coupling_size_MHz": 0.183, "highest_NQR_line_MHz": 0.14}, "Ni": {"Vzz_1e21_V_per_m2": 7.8, "asymmetry": 0.51, "isotope": "61Ni", "quadrupole_coupling_size_MHz": 30.6, "highest_NQR_line_MHz": 15.9}, "C1": {"Vzz_1e21_V_per_m2": 2.66, "asymmetry": 0.3}, "C2": {"Vzz_1e21_V_per_m2": -0.32, "asymmetry": 0.92}, "C3": {"Vzz_1e21_V_per_m2": 2.51, "asymmetry": 0.27}, "C4": {"Vzz_1e21_V_per_m2": 2.76, "asymmetry": 0.08}, "C5": {"Vzz_1e21_V_per_m2": -3.14, "asymmetry": 0.07}, "C6": {"Vzz_1e21_V_per_m2": 2.68, "asymmetry": 0.13}, "S": {"Vzz_1e21_V_per_m2": 21.3, "asymmetry": 0.09, "isotope": "33S", "quadrupole_coupling_size_MHz": 35.8, "highest_NQR_line_MHz": 17.9}}}, "structure": {"cell": {"a": 6.819, "b": 7.492, "c": 9.441, "alpha": 105.22, "beta": 105.84, "gamma": 105.49}, "sites": [["N", "2i", 0.0377, 0.7273, 0.973], ["N", "2i", 0.1807, 0.1117, 0.2762], ["N", "2i", 0.2752, 0.1113, 0.9614], ["H", "2i", -0.0106, 0.8569, 0.3012], ["H", "2i", 0.0717, 0.8477, 0.6513], ["H", "2i", 0.0458, 0.5196, 0.4063], ["H", "2i", 0.1315, 0.502, 0.8527], ["H", "2i", 0.1063, 0.3683, 0.0346], ["H", "2i", 0.1544, 0.744, 0.0747], ["H", "2i", 0.1941, 0.2984, 0.4907], ["H", "2i", 0.2516, 0.7399, 0.8519], ["H", "2i", 0.2346, 1.0095, 0.4674], ["H", "2i", 0.2505, 0.8587, 0.2962], ["H", "2i", 0.2371, 0.5073, 0.3177], ["H", "2i", 0.4403, 0.3382, 0.2713], ["H", "2i", 0.4797, 0.1121, 0.2569], ["H", "2i", 0.5046, 0.2728, 0.4431], ["Ni", "1a", 0, 0, 0], ["C", "2i", 0.0985, 0.6342, 0.842], ["C", "2i", 0.079, 0.4201, 0.3159], ["C", "2i", 0.0925, 0.2446, 0.3642], ["C", "2i", 0.1612, 0.9484, 0.3377], ["C", "2i", 0.3695, 0.1985, 0.8983], ["C", "2i", 0.4151, 0.2161, 0.3147], ["S", "2i", 0.509, 0.6846, 0.1948]], "relaxed_in": "r²SCAN+rVV10", "starting_structure": "a measured one from the Crystallography Open Database"}, "ground_state": {"method": "r²SCAN+rVV10", "program": "our DFT code", "energy_above_hull_meV_per_atom": 129, "magnetic_order": "ferromagnetic", "kind_of_order_is_decided_in_this_method": false}, "notes_on_the_results": {"notes": ["By Löwdin's projections, N1's p orbital along the axis of Vzz holds 1.67 electrons, and the two across it 1.27 each on average; N2's p orbital along the axis of Vzz holds 1.60 electrons, and the two across it 1.15 each on average; N3's p orbital along the axis of Vzz holds 1.44 electrons, and the two across it 1.27 each on average. These counts move charge from anions to cations, so they compare only between sites with like neighbours, and to about 0.03 electron. In our tests such counts followed large changes of a gradient, but not always those of about 10%.", "Where the asymmetry is near 1, Vzz's sign and axis say little.", "The remaining notes are on the crystal's structure and ground state.", "The crystal's relaxation moved far from the starting structure.", "Its volume ends 11% smaller and its cell's b ends 9% shorter than in the measured structure from which it began. The calculation leaves out thermal and zero-point expansion.", "The magnetic order is undecided, since the lowest states are too close to rank with confidence.", "The gap depends on the order: in r²SCAN+rVV10 and on the same k-points, another state, with opposed spins and no net moment, has a gap that is 0.08 eV wider."]}, "run_times": {"this_property": ["Our DFT code, r²SCAN+rVV10 single point with electric field gradients (49 atoms, 96 k-points, spin-polarised): 47 s on 16 vCPUs (AMD EPYC).", "Our DFT code, r²SCAN+rVV10 single point (49 atoms, 96 k-points, spin-polarised): 58 s on 16 vCPUs (AMD EPYC).", "Together these used 28 vCPU-minutes."]}}